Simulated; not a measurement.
{"formula": "Ti2TaNi9", "space_group": "P4/mmm", "property": "Bader charges", "method": {"name": "r²SCAN, with Bader's analysis of the density", "program": "our DFT code", "known_error": "In our tests on over 100 crystals, our DFT code's and VASP's mean charges of an element differed by 0.01 e in the median, and by about 0.3 e at most, in perchlorates, where our DFT code's match a calculation with all the electrons."}, "notes": ["A Bader charge is not an oxidation state: in a salt it's usually smaller, and in an alloy it also counts how the atoms share the space.", "Our own script averages the atoms' charges, and gives any maximum of the density on a bond between two like atoms of a non-metal or metalloid to those atoms.", "Electrons between the atoms, as in an electride, count as an atom's unless the density has a maximum there.", "The values leave out spin–orbit coupling."], "values": {"mean_charges_e": {"Ti": 1.47, "Ta": 1.35, "Ni": -0.48}, "mean_basin_volumes_Å3": {"Ti": 8.9, "Ta": 12.3, "Ni": 12.2}}, "structure": {"cell": {"a": 3.599, "c": 10.794}, "sites": [["Ti", "2g", 0, 0, 0.3373], ["Ta", "1a", 0, 0, 0], ["Ni", "1c", 0.5, 0.5, 0], ["Ni", "2e", 0, 0.5, 0.5], ["Ni", "2h", 0.5, 0.5, 0.3341], ["Ni", "4i", 0, 0.5, 0.1692]], "relaxed_in": "r²SCAN", "starting_structure": "a calculated one from the Alexandria database"}, "ground_state": {"method": "r²SCAN", "program": "our DFT code", "energy_above_hull_meV_per_atom": 69, "magnetic_order": "none"}, "run_times": {"this_property": ["Our DFT code, r²SCAN single point with Bader charges (12 atoms, 588 k-points): 93 s on 4 vCPUs (Intel Xeon)."]}}